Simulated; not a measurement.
{"formula": "KNaPrNbO5", "space_group": "P4/nmm", "property": "lattice thermal conductivity", "of": {"temperature_K": 600}, "method": {"name": "the phonons' Boltzmann equation with three-phonon, four-phonon and isotope scattering, and wave-like tunnelling between branches, on forces from r²SCAN", "program": "Our DFT code, phono3py 4.13 and FourPhonon 1.3, with our own scripts for the force constants", "known_error": "In our tests near 300 K, some in PBEsol, crystals that were too anharmonic for this method or had imaginary modes came out at 0.3 to 4 times the measured value."}, "notes": ["The crystal is taken as perfectly ordered, and any mixing of its elements on one kind of site, as in a solid solution, would usually lower the conductivity, and greatly if their masses differ widely.", "An element's sites are numbered in the order in which the structure lists them.", "Wavevectors q are in the reciprocal axes of the conventional cell.", "Our tests of these vibrations against measurement had no crystal with a partly filled 4f shell in the core.", "The remaining notes are on the crystal's structure and ground state.", "Pr is calculated as trivalent, with its 4f electrons held in the core, so their moment and levels are left out. Its PAW file is pslibrary's, regenerated with an added f projector that was set by agreement with VASP.", "Pr's filled 4f level can really lie above the anions' bands, and narrow the gap greatly.", "The gap in r²SCAN is usually too narrow, unless a real 4f level lies inside it."], "caution": "Some of these results are doubtful; see the notes after them.", "values": {"conductivity_W_per_m_K": null}, "structure": {"origin_choice": 2, "cell": {"a": 5.766, "c": 8.26}, "sites": [["K", "2a", 0.75, 0.25, 0], ["Na", "2c", 0.25, 0.25, 0.2411], ["Pr", "2b", 0.75, 0.25, 0.5], ["Nb", "2c", 0.25, 0.25, 0.7454], ["O", "2c", 0.25, 0.25, 0.9675], ["O", "8j", 0.0207, 0.0207, 0.6745]], "relaxed_in": "r²SCAN", "starting_structure": "a calculated one from the Materials Project"}, "ground_state": {"method": "r²SCAN", "program": "our DFT code", "energy_above_hull_meV_per_atom": 0, "magnetic_order_without_4f_moments": "none"}, "notes_on_the_results": {"notes": ["The conductivity isn't settled, since at 600 K the calculated widths of its phonons are on average 9.4% of their frequencies, and we trust this perturbation theory only up to 8%. The fitted force constants give no imaginary phonon.", "The solution itself came to 1.67 W/(m K), as a mean over directions. That and the figures below may be far off, and count as no values. In our tests, crystals that were too anharmonic mostly came out at 0.4 to 0.9 times their measured conductivities, but CuI at 4 times. The force constants were fitted to the forces in 66 randomly displaced supercells, with Born charges found by perturbation theory in our DFT code with r²SCAN.", "By direction, the solution came to 1.85 W/(m K) in the plane of a and b, and 1.33 along c.", "The heat capacity is 2.55 MJ/(m³ K). In displacements as large as classical thermal motion's, the cubic forces are 22% of the harmonic ones. The strongest bonds set that figure, which says little of a loosely held atom. Over all the modes, most of which carry little heat, the phonons' widths are on average 9.4% of their frequencies. Four-phonon collisions make 19% of the scattering of those that carry the heat.", "Half of the heat is carried by phonons below 51 cm⁻¹, and nine tenths below 429, in a spectrum that reaches 851 and whose widest gap runs from 743 to 803. Half is carried by free paths of over 11 nm, in modes that hold 0.52% of the heat capacity. Half is carried by phonons that are faster than 2.6 km/s, and half by those that live longer than 3.5 ps. These medians follow whichever modes still carry the heat, so more scattering can raise them.", "By frequency, in steps of 100 cm⁻¹ from zero, the shares of the heat are 73, 7, 5, 5, 2 and 4%, with 4% above 600. By branch, counted from the lowest at each wavevector, the first 6 carry 18, 24, 20, 3, 6 and 2%, and the other 48 together 27%.", "These are the 8 modes with the largest shares of the heat on this mesh of 405 wavevectors, each with its number of equivalent wavevectors, its frequency, speed and lifetime, and their joint share: branch 3 at q = (1/9, 0, 0), ×4, 40 cm⁻¹, 6.0 km/s, 9.2 ps, 7.0%; branch 2 at q = (1/9, 0, 0), ×4, 17 cm⁻¹, 2.7 km/s, 29 ps, 4.4%; branch 2 at q = (1/9, 0, 1/5), ×8, 33 cm⁻¹, 2.9 km/s, 11 ps, 3.9%; branch 3 at q = (1/9, 0, 1/5), ×8, 52 cm⁻¹, 4.7 km/s, 3.8 ps, 3.6%; branch 1 at q = (1/9, 0, 1/5), ×8, 26 cm⁻¹, 2.5 km/s, 12 ps, 3.3%; branch 1 at q = (1/9, 0, 0), ×4, 16 cm⁻¹, 2.5 km/s, 24 ps, 3.1%; branch 3 at q = (0, 0, 1/5), ×2, 40 cm⁻¹, 4.7 km/s, 9.2 ps, 2.9%; branch 2 at q = (1/9, 1/9, 1/5), ×8, 41 cm⁻¹, 3.3 km/s, 6.3 ps, 2.6%. The modes nearest Γ also stand for the longer waves that the mesh misses, so their shares, and those of the lowest frequencies, depend on the mesh. The four-phonon rates are sampled at random, so the lifetime and share of a mode that is scattered mostly that way can be far off.", "It would be 22% higher without four-phonon scattering, the same with one isotope of each element, and the same by relaxation times, which treat every collision as resisting the flow. Tunnelling between modes gives 30% of it, or 0.51 W/(m K), which is left out of the shares of the heat above. Our own correction for the longest sound waves, which phono3py's mesh samples poorly, gives 11% of the conductivity. In grains of 100 nm, whose walls scatter every phonon, it is 1.47 W/(m K), or 88% as much. That includes 0.51 W/(m K) of tunnelling, which was calculated again with the walls' scattering added to the modes' widths. Of the heat in those grains, tunnelling aside, half is carried below 59 cm⁻¹ and nine tenths below 510, and the lowest three branches carry 55%. With tunnelling, the conductivity within such a grain is 1.63 W/(m K) along a, 1.63 along b and 1.15 along c. Tunnelling isn't calculated again for the mean values without four-phonon scattering and with one isotope of each element, but is held at 0.51 W/(m K).", "By the fitted force constants, the lowest optical mode at Γ is 65 cm⁻¹, moving the atoms mostly along c, with 90% of its kinetic energy on K; and the lowest mode of the waves that double the cell, at M, is 35 cm⁻¹, moving the atoms mostly along c, with 68% of its kinetic energy on K and 17% on O (12% on O2). Under 40 cm⁻¹ the fit can be off by tens of cm⁻¹, and can hide a weak instability. A mode can be low because its atoms are heavy, so these shares needn't show which atom is held most loosely.", "At 600 K its phonons are strongly damped. Heat then also shifts their frequencies, which is left out, and can change the value by a third or more. The 4f levels of Pr, which scatter phonons and hold heat in a real crystal, are left out.", "A separate calculation of its harmonic spectrum, by frozen waves, found no imaginary mode at its own wavevectors."]}, "run_times": {"this_property": ["Drawing of randomly displaced supercells: 2 s on 4 vCPUs (AMD EPYC).", "Our DFT code, r²SCAN single point, 70 runs: from 8 s (72 atoms, 4 k-points) to 31 s (90 atoms, 9 k-points) on 16 vCPUs, summing to 20 min.", "Our DFT code, r²SCAN DFPT permittivity and Born charges with their ground state (18 atoms, 36 k-points): 50 s on 16 vCPUs (AMD EPYC).", "phono3py and FourPhonon, phonon Boltzmann transport with three-phonon scattering and randomly sampled four-phonon processes, after a fit of force constants to given forces (18 atoms, 405 three-phonon q-points): 2.4 min on 16 vCPUs (AMD EPYC).", "Together these used 6.1 vCPU-hours."]}}